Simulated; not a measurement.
{"formula": "GdScS3", "space_group": "Pnma", "property": "surface energy and band edges", "of": {"face": "(1 2 1)", "termination": "S, with 2 S at 0.78 Å beneath it as cut"}, "method": {"name": "r²SCAN on a slab, with HSE06 for the band edges that are marked so", "program": "dft", "known_error": "Magnets with a gap are untested, and on ten faces of other crystals ionisation energies were on average 0.8 eV too low in r²SCAN and 0.4 eV off in HSE06, and up to 1.7 and 1.1 too low."}, "notes": ["The slab was started in the crystal's magnetic order, and no other was tried at the face.", "The band edges are the crystal's own, and leave out the face's states in the gap.", "The moments are sizes, for each element's outermost atoms, however deep those lie. Each is within a sphere whose radius is about 0.4 of its atom's shortest bond, so a change in that bond at the face changes the value by that alone.", "The cut isn't flat, but goes round some atoms.", "The cut breaks 9.4 Gd–S (2.76 to 3.39 Å) and 6.2 Sc–S (2.54 to 2.58 Å) bonds per nm², for the two new faces together.", "The slab's atoms weren't shaken in DFT, so any distortion that orders the orbitals at the face may have been missed. In our tests with a U on six faces whose ions have a choice of orbitals, shaking lowered two surface energies, by 12 and 23%.", "The slab is bare and stoichiometric. A learned potential (PET-OMat, with Tb for Gd) chose its cut and starting positions, from which r²SCAN relaxed it, with its middle held. A reconstruction may have been missed.", "The remaining notes are on the crystal's structure and ground state.", "The gap in r²SCAN is typically 20 to 30% too narrow, by our tests.", "r²SCAN can choose the wrong magnetic order, or give one to a crystal that really has none."], "caution": "The crystal's structure or ground state is in some doubt; see the notes after the results.", "structure": {"cell": {"a": 7.055, "b": 9.525, "c": 6.418}, "sites": [["Gd", "4c", 0.0993, 0.25, 0.4611], ["Sc", "4a", 0, 0, 0], ["S", "4c", 0.4549, 0.25, 0.6396], ["S", "8d", 0.1855, 0.5681, 0.6769]], "relaxed_in": "r²SCAN", "starting_structure": "a measured one from the Crystallography Open Database", "slab": {"atoms": 120, "thickness_A": 20.2, "surface_cell": {"a": 9.54, "b": 13.48, "gamma": 93.8}}}, "values": {"surface_energy_J_per_m2": 0.81, "ionisation_energy_eV": 6.19, "electron_affinity_eV": 4.1, "ionisation_energy_hse06_eV": 6.53, "electron_affinity_hse06_eV": 3.73, "gap_at_face_eV": 1.91, "filled_surface_states_above_valence_top_eV": 0.19, "tensile_surface_stress_averaged_over_directions_N_per_m": 1.2, "outer_atoms_move_out_from_slab_middle_A": {"S": -0.09}, "moment_within_spheres_of_topmost_atoms_μB": {"Gd": 6.96}, "their_moment_within_spheres_in_the_crystal_μB": {"Gd": 6.97}}, "ground_state": {"method": "r²SCAN", "program": "dft", "energy_above_hull_meV_per_atom": 0, "magnetic_order": "antiferromagnetic", "kind_of_order_is_decided_in_this_method": false}, "notes_on_the_results": {"notes": ["Relaxing forms new Gd–S bonds of 2.86 Å in place of severed ones.", "Another cut of this face gives 0.72 J/m².", "The remaining notes are on the crystal's structure and ground state.", "The magnetic order is undecided, since the lowest states are too close to rank with confidence.", "The gap depends on the order: in r²SCAN and on the same k-points, another state, with a net moment of 3.5 μB per formula unit, has a gap that is 0.07 eV narrower."]}, "run_times": {"this_property": ["The learned potential PET-OMat, first guess at the structure, which DFT may not use (20 atoms): 8 s on 4 vCPUs (AMD EPYC).", "The learned potential PET-OMat, screening and relaxations of candidate slabs, 4 runs: from 49 s (at most 96 atoms, 1 face) to 6.7 min (at most 200 atoms, 1 face) on 16 vCPUs, summing to 12 min.", "r²SCAN relaxation in a fixed cell, 8 runs (spin-polarised, cell with vacuum): from 25 s (40 atoms, 6 k-points, 5 steps) to 8.9 min (120 atoms, 4 k-points, 6 steps) on 16 vCPUs, summing to 24 min.", "r²SCAN single point, 12 runs (spin-polarised, cell with vacuum): from 16 s (40 atoms, 4 k-points) to 4.7 min (120 atoms, 6 k-points) on 16 vCPUs, summing to 18 min.", "r²SCAN single point, 3 runs (20 atoms, spin-polarised): from 46 s (36 k-points) to 1.7 min (48 k-points) on 4 vCPUs (Intel Xeon), summing to 3.5 min.", "r²SCAN single point with band energies, 4 runs (bands at 14 k-points, spin-polarised, cell with vacuum): from 76 s (60 atoms, 12 k-points) to 19 min (120 atoms, 6 k-points) on 16 vCPUs, summing to 28 min.", "r²SCAN single point with band energies (20 atoms, 24 k-points, bands at 1 k-point, spin-polarised): 36 s on 4 vCPUs (Intel Xeon).", "HSE06 single point with band energies (20 atoms, 24 k-points, bands at 3 k-points, spin-polarised): 91 s on 16 vCPUs (Intel Xeon).", "HSE06 single point, 4 runs (spin-polarised, cell with vacuum): from 3.0 min (40 atoms, 4 k-points) to 8.2 min (80 atoms, 2 k-points) on 16 vCPUs (Intel Xeon), summing to 22 min.", "Together these used 28 vCPU-hours.", "These runs were for 4 cuts of its faces together."]}}